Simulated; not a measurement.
{"formula": "FeBrCl", "space_group": "Cmc2_1", "property": "magnetic ground state among collinear orders", "method": {"name": "r²SCAN+U+rVV10 (U = 2.5 eV on Fe)", "program": "dft", "known_error": "On oxides and halides with a U in our tests, it told rightly whether a magnet has a net moment or is an antiferromagnet in 158 of 184, missed measured ordered moments by 0.3 μB on average, and gave an order to 10 of 11 that really have none. Its competing phases and elements may have used any of our builds. Put on one zero, their energies agreed within 0.13 meV per atom in nine of ten, but about one magnetic run in fifty ended in another state."}, "notes": ["The moments are spins alone, and a site's is that within a sphere whose radius is about 0.4 of its atom's shortest bond.", "In our tests on five chlorides and bromides, the gap in r²SCAN with a U was up to 1.5 eV too narrow.", "With a U, an order of the d orbitals can distort a crystal far more than it really does."], "caution": "Some of these results are doubtful; see the notes after them.", "values": {"magnetic_order": "antiferromagnetic", "kind_of_order_is_decided_in_this_method": true, "net_moment_μB_per_formula_unit": 0.0, "site_moments_μB": {"Fe": [3.61, -3.61], "Br": [0.09, -0.09], "Cl": [0.08, -0.08]}, "list_of_orders": [{"order": "the ground state's order (spins opposed in none of the Fe–Fe pairs at 3.64 Å, none at 6.34 Å, all at 6.39 Å and none at 6.45 Å)", "energy_meV_per_magnetic_atom": -0.8}, {"order": "spins opposed in none of the Fe–Fe pairs at 3.64 Å, none at 6.34 Å, half at 6.39 Å and none at 6.45 Å", "energy_meV_per_magnetic_atom": -0.4}, {"order": "parallel spins", "energy_meV_per_magnetic_atom": 0}, {"order": "spins opposed in all of the Fe–Fe pairs at 3.64 Å, half at 6.34 Å, 1/3 at 6.39 Å and none at 6.45 Å", "energy_meV_per_magnetic_atom": 1.0}]}, "structure": {"cell": {"a": 3.64, "b": 6.449, "c": 12.042}, "sites": [["Fe", "4a", 0, 0.1639, 0], ["Br", "4a", 0, 0.1695, 0.3726], ["Cl", "4a", 0, 0.4993, 0.111]], "relaxed_in": "r²SCAN+U+rVV10 (U = 2.5 eV on Fe)", "starting_structure": "a calculated one, made by putting other elements into a structure from the Materials Project or the Crystallography Open Database and relaxing it with the learned potential PET-OMat"}, "ground_state": {"method": "r²SCAN+U+rVV10", "program": "dft", "energy_above_hull_meV_per_atom": 10}, "notes_on_the_results": {"notes": ["By their coarse meshes of k-points, the list's energies can be several meV off.", "The crystal's relaxation began in space group P6_3mc with 6 atoms in the primitive cell, and didn't keep that symmetry.", "Spins are parallel out to 6.34 Å, and opposed in all of the Fe–Fe pairs at 6.39 Å and in none at 6.45 Å. The spins form alternating (001) layers, 6.0 Å apart.", "This is the lowest state found from 16 collinear starts. The list's distances and energies, per Fe, are from rougher runs with fewer k-points, on the structure relaxed from parallel spins. With the two compared states relaxed and with the full k-points, this state lies 0.8 meV per Fe below parallel spins. The list leaves out further states, from +1.8 up.", "The electrons with a U may settle in several states, and this is the lowest that a search found in this cell. The orbitals with a U have less symmetry than the starting structure, and the atoms were free to follow. A run that starts from free atoms' orbitals, with high parallel spins, ends instead in a metal. That lies 211 meV per atom above the lowest state that a search of the orbitals finds, with both on a starting guess that a learned potential had relaxed and DFT hadn't."]}}